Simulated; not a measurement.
{"formula": "SrBiO2Br", "space_group": "Cmcm", "property": "relaxed structure and formation energy", "method": {"name": "r²SCAN", "program": "dft", "known_error": "On oxides and halides in our tests, it missed measured formation enthalpies by 0.07 eV per atom and volumes by 1% on average. Its competing phases and elements may have used one too. Put on one zero, their energies agreed within 0.13 meV per atom in nine of ten, but about one magnetic run in fifty ended in another state."}, "notes": ["A learned potential took the relaxation's first steps, and DFT finished it. No distortion of lower symmetry was looked for, except any that an order of spins or orbitals brings, so the crystal may be unstable against one.", "The values with spin–orbit coupling rest on a further run, with no atom moved. All the others leave it out. In our tests on four compounds of Pb, formation energies lay 0.12 eV per atom below measured enthalpies on average without the coupling, and 0.03 below with it.", "The hull is built from a list of measured and predicted phases of these elements, in the same method. Most of those were relaxed by a learned potential and then loosely by DFT, which in a few left the potential's cell as it was.", "Without spin–orbit coupling, which lowers free atoms of Tl, Pb, Bi and Po, the cohesive energy is too high.", "Our list of phases has no other structure of this formula, so none was compared.", "With spin–orbit coupling a gap in r²SCAN is usually too narrow, so it needn't be nearer the real one than the gap without."], "values": {"formation_energy_eV_per_atom": -2.141, "energy_above_hull_meV_per_atom": 0, "cohesive_energy_eV_per_atom": 4.36, "band_gap_eV": 3.67, "gap_is_direct": false, "least_direct_gap_eV": 3.92, "density_g_per_cm3": 6.38, "volume_Å3_per_atom": 21.27, "magnetic_order": "none", "formation_energy_with_spin_orbit_eV_per_atom": -2.058, "band_gap_with_spin_orbit_eV": 3.44, "least_direct_gap_with_spin_orbit_eV": 3.56, "dimensions_of_bonding": 3, "is_polar": false, "nearest_neighbours_Å": {"Bi–O": 2.2, "Sr–O": 2.49, "Sr–Br": 3.38}, "neighbours": {"Sr": "4 O at 2.49 Å and 4 Br (2 at 3.38 and 2 at 3.51 Å) [SrO₄Br₄ square antiprism]", "Bi": "4 O at 2.20 Å [BiO₄, all to one side, with angles of 75, 80 and 125°]", "O": "2 Bi at 2.20 Å (105° apart) and 2 Sr at 2.49 Å", "Br": "4 Sr (2 at 3.38 and 2 at 3.51 Å)"}, "shortest_distances_of_other_pairs_Å": {"Bi–Bi": 3.49, "Sr–Bi": 3.73, "Sr–Sr": 3.89}, "lowest_mixture_of_other_formulas": [{"formula": "Sr3BiO3Br3", "space_group": "Pnma", "share_of_atoms": 0.557, "formation_energy_eV_per_atom": -2.447, "structure_is_by_analogy": true}, {"formula": "SrBi2O4", "space_group": "C2/m", "share_of_atoms": 0.23, "formation_energy_eV_per_atom": -1.855, "structure_is_from": "the Materials Project"}, {"formula": "Bi24O31Br10", "space_group": "P1", "share_of_atoms": 0.213, "formation_energy_eV_per_atom": -1.3, "structure_is_from": "the Materials Project"}], "energy_above_that_mixture_meV_per_atom": -74}, "measured": ["Measured at an unlisted temperature: a = 5.768 Å, b = 12.825 Å and c = 5.646 Å (Charkin et al., Journal of Solid State Chemistry 175, 316, 2003; COD 1533333). The relaxed volume is 1.8% larger. In the measured cell, the relaxed fractional coordinates put every atom within 0.09 Å of its measured place.", "Measured: volume 20.88 Å³/atom (diffraction)."], "structure": {"cell": {"a": 5.8, "b": 12.925, "c": 5.674}, "sites": [["Sr", "4c", 0, 0.1029, 0.25], ["Bi", "4c", 0, 0.4217, 0.25], ["O", "8e", 0.268, 0, 0], ["Br", "4c", 0, 0.7555, 0.25]], "relaxed_in": "r²SCAN", "before_relaxation": {"source": "a measured one from the Crystallography Open Database", "space_group": "Cmcm", "cell": {"a": 5.768, "b": 12.825, "c": 5.646}, "sites": [["Sr", "4c", 0, 0.1057, 0.25], ["Bi", "4c", 0, 0.4204, 0.25], ["O", "8e", 0.253, 0, 0], ["Br", "4c", 0, 0.7544, 0.25]]}}, "notes_on_the_results": {"notes": ["Through its 4 O and 4 Br, Sr shares edges with 6 Sr and 2 Bi, and corners with 4 Sr and 4 Bi. Through its 4 O, Bi shares edges with 2 Sr and 2 Bi, and corners with 4 Sr.", "The formation energy is relative to fcc Sr (ferromagnetic in r²SCAN, unlike the real metal; the moments lower that metal by about 8 meV per Sr atom), rhombohedral Bi, O₂ molecules and solid Br₂.", "The relaxed crystal is itself among the listed phases, one from the Materials Project, and the Materials Project or the COD lists a sample in its space group.", "No moments survive from a start with parallel spins.", "The band gap is indirect, from a point near k = (0.51, 0, 0) to the zone-boundary point k = (0, 1, 0). The least direct gap lies at a point near k = (0.4, 0.05, 0). Here k is in the reciprocal axes of the conventional cell.", "Without spin–orbit coupling, a wide gap in r²SCAN of an oxide of Bi is typically within about 10% of the measured edge of absorption."]}, "run_times": {"relaxation_and_ground_state": ["r²SCAN single point, 3 runs (10 atoms): from 7 s (36 k-points) to 15 s (200 k-points) on 4 vCPUs (AMD EPYC), summing to 34 s.", "r²SCAN relaxation (10 atoms, 48 k-points, 5 steps): 13 s on 4 vCPUs (AMD EPYC).", "r²SCAN single point with band energies, 2 runs (10 atoms, 48 k-points): 9 s (bands at 17 k-points) and 28 s (bands at 59 k-points) on 4 vCPUs (AMD EPYC).", "r²SCAN+SOC single point with band energies, 2 runs (10 atoms, 36 k-points): 9 s (bands at 13 k-points) and 9 s (with a search for the band edges over many further k-points) on 16 vCPUs (AMD EPYC).", "Together these used 10 vCPU-minutes."]}}